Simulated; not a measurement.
{"solid": "ScSi", "about": "A crystal that was tested as a rival to conductors in their atomic layer deposition. It may be unstable, or no solid at these temperatures. It was relaxed from a database's structure, with no shaking. No other forms were searched, so this needn't be the lowest or the usual one.", "method": "Plane-wave PAW DFT, with no Hubbard U or spin–orbit coupling. rev-vdW-DF2 made the structures, and the other functionals are single points on those. Each energy had a search for lower electronic states, and is extrapolated to no smearing. optB88-vdW is close kin to rev-vdW-DF2, so their agreement shows little, and RPBE has no dispersion, which leaves layered and molecular crystals strained or unbound. Every functional's thermal terms come from rev-vdW-DF2's harmonic phonons (by phonopy), at a fixed volume, with no electronic, magnetic or configurational entropy. Melting, sublimation and other changes of phase are ignored.", "lab_check": "Against 26 measured enthalpies of formation of silicides and aluminides, the mean absolute error was 0.032 eV an atom (5.9% of the mean size) in rev-vdW-DF2, 0.046 (8.6%) in r²SCAN+rVV10, 0.049 (9.1%) in optB88-vdW and 0.026 (4.8%) in RPBE. In rev-vdW-DF2, 226 differences between them of over 0.1 eV an atom (0.29 on average) were 15% off, and 100% had the right sign. So rev-vdW-DF2 met our pass mark (0.07 eV an atom and 15%, with differences under 50% off and 85% right in sign). Other solids weren't checked.", "formation_in_eV_an_atom": {"from": "solid Sc and solid Si", "static_energy": {"rev-vdW-DF2": -0.851, "r²SCAN+rVV10": -0.899, "optB88-vdW": -0.817, "RPBE": -0.808}, "agreement_on_that": "The methods agree on the sign, and range over 0.09 eV an atom, or 11% of their mean.", "enthalpy_at_298_K": {"rev-vdW-DF2": -0.852, "r²SCAN+rVV10": -0.9, "optB88-vdW": -0.817, "RPBE": -0.808}, "free_energy_at_200_°C": {"rev-vdW-DF2": -0.835, "r²SCAN+rVV10": -0.882, "optB88-vdW": -0.8, "RPBE": -0.791}, "free_energy_at_300_°C": {"rev-vdW-DF2": -0.831, "r²SCAN+rVV10": -0.879, "optB88-vdW": -0.797, "RPBE": -0.788}, "free_energy_at_400_°C": {"rev-vdW-DF2": -0.827, "r²SCAN+rVV10": -0.875, "optB88-vdW": -0.793, "RPBE": -0.784}}, "in_rev-vdW-DF2": {"space_group": "Cmcm (63)", "volume_in_Å³_an_atom": 17.94, "shortest_distances_in_Å": {"Sc–Sc": 3.298, "Sc–Si": 2.753, "Si–Si": 2.443}, "structure": {"cell": {"a_Å": 5.32, "b_Å": 5.32, "c_Å": 3.658, "alpha": 90.0, "beta": 90.0, "gamma": 136.123}, "fractional_positions": "Sc 0.1390 0.8610 0.7500; Sc 0.8610 0.1390 0.2500; Si 0.4179 0.5821 0.7500; Si 0.5821 0.4179 0.2500"}, "phonons": {"atoms_in_the_supercell": 28, "highest_in_cm⁻¹_with_no_LO–TO_splitting": 391, "zero_point_energy_in_eV_an_atom": 0.047, "entropy_at_298_K_in_J/K_a_mole_of_formula_units": 46.2}}, "doubts": ["Some of these results are doubtful; see the notes after them."], "notes_on_the_results": {"doubts": ["r²SCAN+rVV10's value counts from a magnetic state of Sc, which has no moment in rev-vdW-DF2."]}, "run_times": ["rev-vdW-DF2 relaxation of a crystal (4 atoms): 6 s on 16 vCPUs (AMD EPYC).", "rev-vdW-DF2 single point, with a search for lower electronic states (4 atoms): 12 s on 16 vCPUs (AMD EPYC).", "r²SCAN+rVV10 single point, with a search for lower electronic states (4 atoms): 19 s on 16 vCPUs (AMD EPYC).", "optB88-vdW single point, with a search for lower electronic states (4 atoms): 17 s on 16 vCPUs (AMD EPYC).", "RPBE single point, with a search for lower electronic states (4 atoms): 10 s on 16 vCPUs (AMD EPYC).", "rev-vdW-DF2 forces for phonopy's finite displacements, in the DFT code (28 atoms): 26 s on 16 vCPUs (AMD EPYC)."]}